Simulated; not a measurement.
{"formula": "Gd5Ru19P12", "space_group": "P-62m", "property": "orbital make-up of the electronic states", "method": {"name": "r²SCAN, with Löwdin's projections of the states", "program": "our DFT code", "known_error": "In our tests on 61 crystals, our DFT code and VASP agreed within 0.05 eV on a centre and 1 point on a share nine times in ten, but another choice of orbitals often changes a share by 10 to 60% of itself, and typically moves a centre by 0.1 eV, or by 0.3 for an early metal's d and 0.7 for a metal's p."}, "notes": ["Our DFT code projects the states on free atoms' orbitals, made orthogonal by Löwdin's method, and our own script averages over energy, so counts and shares are approximate.", "A shell's centre is the mean energy of the middle 80% of its filled states, over all its element's atoms, and its marks are the means around their 10% and 90% points. Its count includes its share of the bonds, so a formally empty shell has one too.", "r²SCAN puts Gd's filled 4f states about 3 eV too high, and its empty ones too low.", "Energies are from the Fermi level, and states are counted down to −12 eV, or −17 for Gd 5d and P 3p. A shell may have gaps between its marks, so its centre is a mean and needn't be a level. Weight in a distant band can pull a mark far out, and the centre too.", "Densities of states are of both spins, and are converged to about 5%, except beside narrow peaks and in dips. Those at the Fermi level are averaged over about 0.1 eV, so beside a steep edge they take in its tail.", "The rest of the states lies in shells that aren't named, such as most elements' outer s, or in no orbital, as between the atoms. Most metals' empty p shells aren't projected on, so their neighbours' counts and shares take in part of that weight.", "The d shell of Gd is wide enough to take in part of the neighbours' states, so its weight in the filled states and at the Fermi level can be too high.", "These states are calculated without spin–orbit coupling, which would split Gd 4f.", "The remaining notes are on the crystal's structure and ground state.", "r²SCAN can choose the wrong magnetic order in a metal."], "caution": "The crystal's structure or ground state is in some doubt; see the notes after the results.", "structure": {"cell": {"a": 12.477, "c": 3.973}, "sites": [["Gd", "2c", "1/3", "2/3", 0], ["Gd", "3g", 0.1835, 0, 0.5], ["Ru", "1a", 0, 0, 0], ["Ru", "3f", 0.5548, 0, 0], ["Ru", "3g", 0.7163, 0, 0.5], ["Ru", "6j", 0.185, 0.8072, 0], ["Ru", "6k", 0.1251, 0.4922, 0.5], ["P", "3f", 0.3739, 0, 0], ["P", "3f", 0.8141, 0, 0], ["P", "6k", 0.1716, 0.6949, 0.5]], "relaxed_in": "r²SCAN", "starting_structure": "a calculated one from the Materials Project"}, "values": {"filled_shells": {"Gd 5d": {"electrons_per_atom": 2.2, "centre_eV": -2.88, "lower_mark_eV": null, "upper_mark_eV": -0.5}, "Gd 4f": {"electrons_per_atom": 7.1, "centre_eV": -4.74, "lower_mark_eV": -4.9, "upper_mark_eV": -4.6}, "Ru 4d": {"electrons_per_atom": 7.4, "centre_eV": -2.62, "lower_mark_eV": -5.8, "upper_mark_eV": -0.6}, "P 3p": {"electrons_per_atom": 3.3, "centre_eV": -5.06, "lower_mark_eV": -6.6, "upper_mark_eV": -2.0}}, "states_at_the_fermi_level_per_eV_per_atom": 0.43, "mean_states_per_eV_per_atom_in_ranges_from_the_fermi_level": {"−1.5 to 0 eV": 1.02, "−0.3 to 0 eV": 0.7, "0 to 0.3 eV": 0.4, "0 to 1.5 eV": 0.38}, "shares_at_the_fermi_level_percent": {"Ru 4d": 71, "Gd 5d": 12, "P 3p": 9, "Gd 4f": 1, "the rest": 8}, "states_at_the_fermi_level_per_eV_per_atom_of_its_element": {"Gd 5d": 0.36, "Gd 4f": 0.03, "Ru 4d": 0.58, "P 3p": 0.12}}, "ground_state": {"method": "r²SCAN", "program": "our DFT code", "energy_above_hull_meV_per_atom": 0, "magnetic_order": "ferrimagnetic", "kind_of_order_is_decided_in_this_method": false}, "notes_on_the_results": {"notes": ["Part of Gd 5d lies far down, among the s bands, which pull its lower mark down to −8.7 eV, so that isn't given as a value.", "Within 1.5 eV of the Fermi level the density of states, per eV and atom and averaged over about 0.1 eV, is highest (1.34) at the lower end of that range. Within 1.5 eV of the Fermi level it is lowest (0.21) at +0.90 eV.", "The remaining notes are on the crystal's structure and ground state.", "The magnetic order is undecided, since the lowest states are too close to rank with confidence."]}, "run_times": {"this_property": ["Our DFT code, r²SCAN single point with density of states, with its SCF unconverged (36 atoms, 144 k-points, 612-point k-mesh for the density of states, spin-polarised): 20 min on 16 vCPUs (Intel Xeon).", "Our DFT code, r²SCAN single point with density of states (36 atoms, 144 k-points, 612-point k-mesh for the density of states, spin-polarised): 12 min on 32 vCPUs (Intel Xeon).", "Together these used 12 vCPU-hours."]}}